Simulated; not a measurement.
{"formula": "Ca5Pd2In", "space_group": "I4/mcm", "property": "relaxed structure and formation energy", "method": {"name": "r²SCAN", "program": "dft", "known_error": "On alloys and other crystals with few anions or none in our tests, it missed measured formation enthalpies by 0.05 eV per atom and volumes by 1.5% on average. Its competing phases and elements may have used any of our builds. Put on one zero, their energies agreed within 0.13 meV per atom in nine of ten, but about one magnetic run in fifty ended in another state."}, "notes": ["A learned potential took the relaxation's first steps, and DFT finished it. No distortion of lower symmetry was looked for, except any that an order of spins or orbitals brings, so the crystal may be unstable against one.", "The hull is built from a list of measured and predicted phases of these elements, in the same method. Most of those were relaxed by a learned potential and then loosely by DFT, which in a few left the potential's cell as it was.", "In our tests the cohesive energies of 22 transition metals missed by 0.4 eV per atom on average, and a compound carries its elements' errors in proportion.", "The states at the Fermi level are averaged over about 0.1 eV.", "A label such as Ca1 counts that element's sites, in the structure's order.", "The formation energy is relative to fcc Ca, fcc Pd (ferromagnetic in r²SCAN, unlike the real metal; the moments lower that metal by about 10 meV per Pd atom) and tetragonal In.", "Our list of phases has no other structure of this formula, so none was compared."], "structure": {"cell": {"a": 7.904, "c": 14.469}, "sites": [["Ca", "4c", 0, 0, 0], ["Ca", "16l", 0.1694, 0.6694, 0.1363], ["Pd", "8h", 0.3762, 0.8762, 0], ["In", "4a", 0, 0, 0.25]], "relaxed_in": "r²SCAN", "before_relaxation": {"source": "a calculated one from the Alexandria database", "space_group": "I4/mcm", "cell": {"a": 7.946, "c": 14.441}, "sites": [["Ca", "4c", 0, 0, 0], ["Ca", "16l", 0.1673, 0.6673, 0.1368], ["Pd", "8h", 0.3731, 0.8731, 0], ["In", "4a", 0, 0, 0.25]]}}, "values": {"formation_energy_eV_per_atom": -0.594, "energy_above_hull_meV_per_atom": 0, "cohesive_energy_eV_per_atom": 3.22, "band_gap_eV": 0.0, "states_at_fermi_level_per_eV_per_atom": 0.28, "unenhanced_sommerfeld_coefficient_mJ_per_K2_per_mol_of_atoms": 0.66, "density_g_per_cm3": 3.88, "volume_Å3_per_atom": 28.25, "magnetic_order": "none", "dimensions_of_bonding": 3, "is_polar": false, "nearest_neighbours_Å": {"Pd–Pd": 2.77, "Ca–Pd": 3.04, "Ca–In": 3.37}, "neighbours": {"Ca1": "4 Pd at 3.13 Å, 8 Ca at 3.54 Å and 2 In at 3.62 Å", "Ca2": "3 Pd (1 at 3.04 and 2 at 3.06 Å), 2 In at 3.37 Å and 4 Ca (2 at 3.54, 1 at 3.75 and 1 at 3.79 Å)", "Pd": "1 Pd at 2.77 Å and 8 Ca (2 at 3.04, 4 at 3.06 and 2 at 3.13 Å)", "In": "10 Ca (8 at 3.37 and 2 at 3.62 Å)"}, "lowest_mixture_of_other_formulas": [{"formula": "Ca3Pd2", "space_group": "R-3", "share_of_atoms": 0.625, "formation_energy_eV_per_atom": -0.621, "structure_is_from": "the Materials Project"}, {"formula": "Ca2In", "space_group": "Pnma", "share_of_atoms": 0.375, "formation_energy_eV_per_atom": -0.468, "structure_is_from": "the Materials Project"}], "energy_above_that_mixture_meV_per_atom": -31}, "notes_on_the_results": {"notes": ["The relaxed crystal is itself among the listed phases, one from Alexandria.", "No moments survive from a start with parallel spins.", "Its electrons could fill whole bands, but these overlap the next by at least 0.87 eV."]}, "run_times": {"relaxation_and_ground_state": ["The learned potential PET-MAD, first guess at the structure, which DFT may not use (16 atoms): 10 s on 4 vCPUs (AMD EPYC).", "r²SCAN single point, 4 runs (16 atoms): from 12 s (75 k-points, light settings) to 26 s (200 k-points) on 4 vCPUs (AMD EPYC), summing to 87 s.", "r²SCAN relaxation (16 atoms, 5×5×5 k-mesh, 4 steps): 12 s on 16 vCPUs (AMD EPYC).", "r²SCAN single point with band energies, 3 runs (16 atoms, 5×5×5 k-mesh): from 10 s (bands at 14 k-points) to 21 s (bands at 199 k-points) on 16 vCPUs (AMD EPYC), summing to 46 s.", "r²SCAN single point with band energies (16 atoms, 5×5×5 k-mesh, bands at 6 k-points): 24 s on 4 vCPUs (AMD EPYC).", "Together these used 24 vCPU-minutes."]}}